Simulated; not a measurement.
{"formula": "InAl7N8", "space_group": "Cm", "property": "a dopant's or impurity's charge states, levels and formation energy", "of": {"defect": "Ti on In's site"}, "series": ["Guests on In's site in InAl7N8 (Cm)", "Ti on In's site in different crystals"], "results": {"r²SCAN": {"method": {"name": "r²SCAN supercell at one k-point, searched from several starting structures in PBEsol, corrected for its size, and set against HSE06's band edges, with the energies of the states that are stable or nearly so from a larger supercell of 128 atoms", "program": "VASP 6.6.1 for the supercells and the alignment of the band edges, and our DFT code for the host's permittivities, gap in HSE06 and competing phases, with our own scripts for the search, the relaxations and the size correction", "known_error": "As it's run here, against 45 measured levels of 3d metals on a site (19 in Si or Ge), this method was 0.21 eV off on average, or 17% of the gap (101% at worst), and mostly too high, where guessing mid-gap is 24% off. Any that it didn't find in the gap (8) count as at its edge. That missed our pass mark, since it often mistook the change from one guest to another. As it's run here, 30 levels of 3d metals were 0.19 eV from measured ones on average, or 22% of their mean depth, and mostly too high. Any that it didn't find in the gap (1) count as at its edge. The tests of the method as it's run here weren't blind: the calculation, and our rules for which values count, were refined after results on those cases had been seen, though nothing was fitted to them. With earlier builds and no larger supercell, a blind test passed our mark on 28 levels of Ti to Cu, nearly all in tetrahedral semiconductors, whose depths were 0.18 eV from measured ones on average (21% of the mean depth), though both in gaps of over 3.5 eV were 0.8 eV too high. Formation energies were checked only for 8 interstitial 3d metals in Si, and were 0.43 eV (16%) from measured ones on average, and mostly too low.", "formation_energies": "They are VASP's, all lowered by 0.07 eV, which is our DFT code's difference from it on single points at a charge of +1, each with its own elements. That is because VASP's PAW files here are lighter."}, "values": {"host_band_gap_in_HSE06_eV": 4.53, "stable_charges": [1, 0], "further_charges_may_be_stable": true, "transition_levels": [{"charges": "+1/0", "above_valence_band_eV": null, "below_conduction_band_eV": null}], "formation_energy_with_fermi_level_at_valence_band_top_eV": {"+1": -2.32, "0": null}, "formation_energy_with_fermi_level_in_mid_gap_eV": -0.05, "growth_for_these_energies": {"chemical_potentials_from_elements_at_0_K_eV": {"Ti": -3.77, "In": 0.0}, "in_equilibrium_with": ["the phases into which the crystal would decompose, in its place", "elemental In", "solid InN from the Materials Project", "solid Ti₈N₉ from our own calculations"]}, "unpaired_electrons": {"+1": 0, "0": 1}}, "bader_charges": {"method": "Bader's partition of r²SCAN's density in our DFT code, on VASP's structures and spins, in units of e. They are usually much smaller than formal charges.", "by_the_cell's_charge": {"+1": {"guest": 2.05, "atom_that_it_replaces": 1.54, "nearest_neighbours": [{"element": "N", "count": 4, "mean_charge": -2.2, "in_the_perfect_crystal": -2.27}]}}}, "second_code": {"method": "Our DFT code repeated the stable states in r²SCAN as single points on VASP's structures and spins, with its own PAW files and its own energies of the elements. It then searched each for a lower electronic state, with the spin free and the atoms held. The structures, the band edges, any change in a larger supercell and any hydrogen-like estimate are taken from the first calculation, so those aren't checked. For a localised carrier only the closed shell at its structure was repeated, since its energy is taken from that.", "formation_energy_from_the_elements_in_mid_gap": {"VASP_eV": -3.76, "dft_eV": -3.82, "difference_as_percent": -1.7}, "search_by_charge": {"+1": "It found no state more than 0.05 eV lower."}}}, "HSE06": {"method": {"name": "HSE06 supercell at one k-point, with the atoms relaxed from where r²SCAN left them after a search in PBEsol, and corrected for its size, with r²SCAN's changes of energy in a larger supercell of 128 atoms", "program": "Our DFT code, after the semilocal runs in VASP 6.6.1, with our own scripts for the search, the relaxations and the size correction", "known_error": "As it's run here, against 45 measured levels of 3d metals on a site (19 in Si or Ge), this method was 0.18 eV off on average, or 16% of the gap (101% at worst), where guessing mid-gap is 24% off. Any that it didn't find in the gap (7) count as at its edge. That missed our pass mark, since it often mistook the change from one guest to another. As it's run here, 30 levels of 3d metals were 0.18 eV from measured ones on average, or 21% of their mean depth. Any that it didn't find in the gap (5) count as at its edge. The tests of the method as it's run here weren't blind: the calculation, and our rules for which values count, were refined after results on those cases had been seen, though nothing was fitted to them."}, "values": {"host_band_gap_eV": 4.54, "stable_charges": [1, 0], "further_charges_may_be_stable": true, "transition_levels": [{"charges": "+1/0", "above_valence_band_eV": 3.57, "below_conduction_band_eV": 0.97}], "capture_of_a_carrier": {"charge_before": 0, "captures": "hole", "zero_phonon_line_eV": 3.57, "relaxation_energy_eV": 0.85, "mean_phonon_energy_meV": 89, "huang_rhys_factor": 9.5, "classical_barrier_to_nonradiative_capture_eV": 2.19, "emission_peak_if_radiative_eV": 2.72, "emission_width_at_300_K_eV": 0.67}}}, "DD-RSH-CAM": {"method": {"name": "DD-RSH-CAM supercell at one k-point, with the atoms relaxed from where r²SCAN left them after a search in PBEsol, and corrected for its size, with r²SCAN's changes of energy in a larger supercell of 128 atoms", "program": "Our DFT code, after the semilocal runs in VASP 6.6.1, with our own scripts for the search, the relaxations and the size correction", "known_error": "As it's run here, against 42 measured levels of 3d metals on a site (19 in Si or Ge), this method was 0.23 eV off on average, or 19% of the gap (89% at worst), where guessing mid-gap is 24% off. Any that it didn't find in the gap (7) count as at its edge. That missed our pass mark, since it often mistook the change from one guest to another. It gave no value for 3 more. As it's run here, 27 levels of 3d metals were 0.44 eV from measured ones on average, or 51% of their mean depth. We count that as a miss. Any that it didn't find in the gap (7) count as at its edge. It gave no value for 3 more, which may be the harder ones. The tests of the method as it's run here weren't blind: the calculation, and our rules for which values count, were refined after results on those cases had been seen, though nothing was fitted to them."}, "values": {"host_band_gap_eV": 5.22, "stable_charges": [1, 0], "further_charges_may_be_stable": true, "transition_levels": [{"charges": "+1/0", "above_valence_band_eV": 3.89, "below_conduction_band_eV": 1.33}], "capture_of_a_carrier": {"charge_before": 0, "captures": "hole", "zero_phonon_line_eV": 3.89, "relaxation_energy_eV": 0.92, "mean_phonon_energy_meV": 89, "huang_rhys_factor": 10.4, "classical_barrier_to_nonradiative_capture_eV": 2.38, "emission_peak_if_radiative_eV": 2.96, "emission_width_at_300_K_eV": 0.7}}}}, "agreement": "The functionals r²SCAN, HSE06 and DD-RSH-CAM agree that this defect can turn positive (a donor level), and that it is stable at a charge of +1 and 0. A level counts here however deep it is, and needn't dope the crystal. Further charges may be stable in each. The one level that can be compared is (+1/0): HSE06 and DD-RSH-CAM put it 79% and 75% of the way up their gaps, and differ by 4% of the gap. Levels that aren't settled in r²SCAN are left out of this comparison, and may differ more. These results aren't independent: the hybrids start from r²SCAN's structures and spins, or from each other's, and try no other charge, and r²SCAN takes HSE06's band edges.", "formation_energy_from_the_elements_in_mid_gap": {"about": "The guest comes from its element at 0 K, and any atom that it replaces returns to its own, so no compound limits their chemical potentials. The Fermi level is in the middle of HSE06's gap, and each method has its own lowest charge there. The elements have r²SCAN's structures and magnetic orders in each method, but for weak moments and moves worth under 0.05 eV, and any change that r²SCAN found in a larger supercell is added in each. Unless it's noted otherwise, the r²SCAN and rev-vdW-DF2 values are VASP's, shifted by our DFT code's difference from it on single points in r²SCAN. The HSE06 value comes from the same code and supercells as its levels, with no dispersion forces. The rev-vdW-DF2 value comes from single points in VASP on r²SCAN's structures and spins, at each charge within 0.5 eV of the lowest in r²SCAN. HSE06's and rev-vdW-DF2's formation energies haven't been checked against measurements. HSE06's value rests on elemental Ti, and a hybrid is poorly suited to a metal with partly filled d bands.", "r²SCAN": {"program": "VASP, shifted towards our DFT code", "charge": 1, "energy_eV": -3.82}, "HSE06": {"program": "our DFT code", "charge": 1, "energy_eV": -3.93, "by_charge_with_fermi_level_at_valence_band_top_eV": {"+1": -6.2, "0": -2.63}}, "rev-vdW-DF2": {"program": "VASP, shifted towards our DFT code", "charge": 1, "energy_eV": -3.8}, "agreement": {"on_the_sign": "they agree", "spread_eV": 0.13, "spread_as_percent_of_the_mean_size": 3}}, "explaining_quantities": {"about": "These are for the first supercell, and the charges that came out stable, except those whose energy is only an estimate. Each functional relaxes from the last one's structure, and stops once it's predicted to gain under 8 meV more (16 in r²SCAN, after its first step), so distances may be a few hundredths of an Å off its own minimum, or still the last one's. One k-point can split bonds that should be equal, by as much as 6% for a soft centre in a narrow gap, and so a splitting of that size doesn't show a real distortion. A guest's move off its site may be false too. Orbitals are Kohn–Sham ones at the supercell's one k-point, which misses the band edges, and count from that functional's own valence-band top with no correction for the cell's charge, so they aren't transition levels. The nearest atoms needn't all be bonded.", "host_band_edges_on_r²SCAN's_structure_with_the_mean_potentials_aligned": {"r²SCAN": {"valence_band_top_eV": 0.0, "conduction_band_bottom_eV": 3.81}, "HSE06": {"valence_band_top_eV": -0.63, "conduction_band_bottom_eV": 3.9}}, "host_static_permittivity_in_r²SCAN_principal_values": [8.3, 8.3, 9.5], "r²SCAN": {"moments_and_shares": "within VASP's atomic spheres", "nearest_atoms_of_the_replaced_atom_Å": {"N": [2.08, 2.08, 2.09, 2.11]}, "by_charge": {"+1": {"nearest_atoms_Å": {"N": [1.93, 1.93, 1.94, 1.95]}, "guest_off_its_site_Å": 0.03, "largest_move_of_a_host_atom_Å": 0.19, "the_cell's_moment_μB": 0, "highest_filled_orbital": {"eV": -0.19, "percent_on_the_guest": 0}, "lowest_empty_orbital": {"eV": 3.46, "percent_on_the_guest": 88}}, "0": {"is_settled": false, "nearest_atoms_Å": {"N": [1.97, 1.97, 2.0, 2.03]}, "guest_off_its_site_Å": 0.06, "largest_move_of_a_host_atom_Å": 0.14, "percent_of_the_trapped_carrier_on_the_guest": 88}}}, "HSE06": {"moments_and_shares": "Hirshfeld's and Voronoi's, in our DFT code", "nearest_atoms_of_the_replaced_atom_Å": {"N": [2.08, 2.08, 2.08, 2.11]}, "by_charge": {"+1": {"nearest_atoms_Å": {"N": [1.9, 1.9, 1.91, 1.92]}, "guest_off_its_site_Å": 0.03, "largest_move_of_a_host_atom_Å": 0.21, "the_cell's_moment_μB": 0, "highest_filled_orbital": {"eV": -0.2, "percent_on_the_guest": 0}, "lowest_empty_orbital": {"eV": 4.74, "percent_on_the_guest": 68}}, "0": {"nearest_atoms_Å": {"N": [1.97, 1.97, 2.01, 2.05]}, "guest_off_its_site_Å": 0.06, "largest_move_of_a_host_atom_Å": 0.12, "the_cell's_moment_μB": 1, "moment_on_the_guest_μB": 0.82, "highest_filled_orbital": {"eV": 2.9, "percent_on_the_guest": 73}, "lowest_empty_orbital": {"eV": 5.44, "percent_on_the_guest": 50}}}}, "DD-RSH-CAM": {"moments_and_shares": "Hirshfeld's and Voronoi's, in our DFT code", "nearest_atoms_of_the_replaced_atom_Å": {"N": [2.08, 2.08, 2.08, 2.11]}, "by_charge": {"+1": {"nearest_atoms_Å": {"N": [1.9, 1.9, 1.9, 1.92]}, "guest_off_its_site_Å": 0.03, "largest_move_of_a_host_atom_Å": 0.21, "the_cell's_moment_μB": 0, "highest_filled_orbital": {"eV": -0.2, "percent_on_the_guest": 0}, "lowest_empty_orbital": {"eV": 5.93, "percent_on_the_guest": 52}}, "0": {"nearest_atoms_Å": {"N": [1.98, 1.98, 2.01, 2.05]}, "guest_off_its_site_Å": 0.06, "largest_move_of_a_host_atom_Å": 0.11, "the_cell's_moment_μB": 1, "moment_on_the_guest_μB": 0.85, "highest_filled_orbital": {"eV": 2.21, "percent_on_the_guest": 72}, "lowest_empty_orbital": {"eV": 6.29, "percent_on_the_guest": 6}}}}}, "structure": {"host": {"relaxed_in": "r²SCAN", "relaxed_by": "our DFT code", "cell": {"a": 10.17, "b": 6.315, "c": 7.464, "beta": 132.77}, "sites": [["In", "2a", 0, 0, 0], ["Al", "2a", 0.0872, 0, 0.6678], ["Al", "2a", 0.5008, 0, 0.0076], ["Al", "2a", 0.5767, 0, 0.6676], ["Al", "4b", 0.2497, 0.2528, 0.5039], ["Al", "4b", 0.3373, 0.2498, 0.1753], ["N", "2a", 0.2086, 0, 0.0022], ["N", "2a", 0.277, 0, 0.6695], ["N", "2a", 0.6919, 0, 0.0059], ["N", "2a", 0.7506, 0, 0.6437], ["N", "4b", 0.0273, 0.2674, 0.1858], ["N", "4b", 0.439, 0.2528, 0.5054]], "starting_structure": "an ordered model of a disordered alloy, made by putting other elements into a structure from the Materials Project or the Crystallography Open Database and relaxing it with the learned potential PET-OMat"}, "defect_in_r²SCAN": {"supercell_vectors_Å": [[-5.07, 6.315, 5.478], [5.07, 6.315, -5.478], [-5.1, 6.315, -5.481]], "the_16_nearest_atoms_from_the_guest_by_charge_Å": {"+1": [["N", -0.59, 1.58, 0.94], ["N", -0.59, -1.58, 0.94], ["N", -0.65, 0.0, -1.82], ["N", 1.95, 0.0, 0.01], ["Al", -2.53, 1.57, 0.94], ["Al", -2.53, -1.57, 0.94], ["Al", 0.01, -1.58, -2.71], ["Al", 0.01, 1.58, -2.71], ["Al", 2.53, 1.59, 0.96], ["Al", 2.53, -1.59, 0.95], ["N", -3.15, 0.0, 0.02], ["Al", 2.56, 0.0, -1.84], ["Al", 0.01, 3.16, 0.01], ["Al", 0.01, -3.16, 0.01], ["Al", -2.6, 0.0, -1.82], ["Al", 0.02, 1.58, 2.76]], "0, not settled": [["N", -0.57, 1.63, 0.94], ["N", -0.57, -1.63, 0.94], ["N", -0.67, 0.0, -1.88], ["N", 2.03, 0.0, 0.02], ["Al", -2.48, -1.57, 0.93], ["Al", -2.47, 1.57, 0.93], ["N", -3.11, 0.0, 0.01], ["Al", 0.02, -1.55, -2.72], ["Al", 0.02, 1.55, -2.72], ["Al", 2.56, 1.57, 0.94], ["Al", 2.56, -1.57, 0.94], ["Al", 2.57, 0.0, -1.81], ["Al", -2.56, 0.0, -1.83], ["Al", 0.04, -1.59, 2.72], ["Al", 0.04, 1.59, 2.72], ["Al", 0.03, -3.16, 0.01]]}}}, "notes": {"on all the methods": ["Charges from +1 to −1 were calculated, in a supercell of 64 atoms whose images lie 9.8 Å apart. There, at one mean-value k-point, away from Γ, VASP relaxed 18 defect structures with PBEsol, and then, with r²SCAN, the best at each charge that the defect held. A relaxation stops, often at its first step in the second functional, once it is predicted to gain under 4 meV more in the first or 8 meV in the second (16 after its first step), and that gain is counted. One that runs out of steps may have up to 50 meV left. The size correction (after Kumagai and Oba) uses a static permittivity of 8.3 to 9.5 by axis. Of the structures in PBEsol, 4 began from random distortions, at a charge of +1. Where PBEsol left other forms near the best there, the lowest few were relaxed in r²SCAN too. That stage found no clearly lower state that is counted.", "Only the nearest neighbours are listed, so longer bonds may be left out.", "Every value leaves out spin–orbit coupling, which in r²SCAN hardly changes the host's gap.", "The host was relaxed with its symmetry kept. On a coarser k-mesh that both codes took, VASP's gap with the supercell's PAW files differs from our DFT code's in HSE06 by −0.011 eV (−0.2%), and in DD-RSH-CAM by −0.041 eV (−0.8%). The conduction-band bottom is set by our DFT code's gap, so depths below it from VASP's cells would change by as much against VASP's own.", "DD-RSH-CAM's share of exact exchange comes from the electronic permittivity in r²SCAN, and wasn't made self-consistent. Fitted to the screening in the random-phase approximation on r²SCAN's bands, its inverse range is 1.43 Å⁻¹.", "The search can still miss a lower structure. In 91 settled defects of a random sample, twelve further random starting structures at each charge that they held lowered the least energy at some Fermi level by over 0.1 eV in 11, in r²SCAN's first supercell. The median of those falls was 0.4 eV (17% of the gap), and the largest 1.9 eV. Counting unstable charges too, 27 of 424 states fell by over 0.1 eV. This record's values include no such further random structures.", "To scale any error here, 0.1 eV is 2.2% of this crystal's gap in HSE06. The tests and other runs of ours that the methods' notes cite mostly used earlier builds of the programs."], "on r²SCAN": ["Aligned by the mean electrostatic potential, HSE06's valence-band top lies 0.63 eV below r²SCAN's, and its conduction-band bottom 0.09 eV above r²SCAN's, whose gap is 3.81 eV with the supercell's settings. Unless it is said below, a deep level stays put while those edges move, so its depth changes by that edge's shift.", "With r²SCAN, VASP also relaxed the states that are stable or nearly so in a larger supercell, of 128 atoms whose images lie 12.0 Å apart, and corrected them likewise. That changed their energies by +0.03 eV at +1 and +0.03 eV at 0 with the electron trapped. The results include those changes, while the structures and the relaxation that follows a capture are the first cell's. Any other charge takes the change of the nearest one that was repeated without a trapped carrier. Counting from the valence-band top, the first cell alone gave (+1/0) at 3.16 eV. Not all of that is settled.", "It isn't known whether the defect can turn negative.", "At a charge of +1, it has 4 N at 1.93 Å, where In had 4 N at 2.08 to 2.11 Å. At a charge of 0 the defect has the localised electron. 88% of its orbital is on one Ti. The Ti's 4 bonds to N, of 1.93 Å, lengthen by between 0.04 and 0.08 Å.", "By these energies the crystal can't form from N₂ at 1000 K and 1 bar (−1.03 eV for N), so, of the growths that its competing phases allow, the one that needs the least of that gas is taken, whether or not it is the best. These energies put the crystal 45 meV per atom above its competing phases of other formulas, so it is taken as level with them, which narrows the chemical potentials' range or fixes them.", "The following capture's numbers are only for information, and aren't settled, since the energy of one of its two charges isn't. At a charge of 0 the defect can capture a hole from the valence-band top, which frees 3.16 eV. The atoms then move, by 0.8 amu^½ Å in mass-weighted distance, and give 0.66 eV to phonons, so the emission peaks at 2.50 eV. Of that relaxation, 0.23 eV is the correction for the cell's size, mostly for the ions' polarisation beyond it. The motion and its forces are only those within the cell. By the forces that set off that motion, the phonons' mean energy is 89 meV, and so the Huang–Rhys factor is 7.4. That makes the band 0.57 eV wide at half its height in the cold, and 0.59 eV at 300 K. The two states' parabolas cross 2.4 eV up, which is the classical barrier to capture without light. Any error in HSE06's gap passes into these energies.", "Where Ti has a partly filled d or f shell, its levels are less sure, since r²SCAN misplaces such a shell.", "At a charge of 0 the electron settles deeply on Ti, whose empty levels r²SCAN may put far too low, so that charge's energy and levels aren't settled.", "These numbers aren't settled, and are only for information. With the Fermi level at the valence-band top, the formation energy came out at 0.84 eV at a charge of 0. A localised carrier's energy is from an orbital of the distorted cell without it, and moves with its band edge from r²SCAN to HSE06. Counted from the valence-band top, the runs put the level (+1/0) at 3.16 eV.", "With the Fermi level at the valence-band top, the formation energy is 6.63 eV at a charge of −1. By these runs that charge is never stable, and in a larger cell the defect may not keep it.", "With the Fermi level less than 2.32 eV above the valence-band top its energy is below zero, so it would form until it had pushed the Fermi level back.", "HSE06 often makes so wide a gap too narrow, by a few tenths of an eV or, in the widest, by over 2 eV, so levels may lie further from one edge or both than is given, and one just inside the true gap may be missed. The edges' error also passes into the formation energies of charged states, and of those with a shallow or localised carrier.", "The chemical potentials rest on energies at 0 K in r²SCAN, by our DFT code, of the elements, the host and any competing phases, each relaxed within its symmetry and searched for lower magnetic states in small cells. Those phases were picked from lists of known and predicted crystals by earlier calculations and learned potentials' estimates, so one may have been missed. Unmeasured cells that seem to be only the host with a little of the guest weren't counted.", "The potentials depend on a compound of which our lists have no measured structure. If it isn't really so stable, the defect would usually cost less."], "on HSE06": ["Our DFT code then relaxed the perfect cell and four of the defect's structures in HSE06, on the same lattice. The perfect cell's atoms moved by up to 0.01 Å, which gained 0.01 eV, and the defect's structures were given the same moves beforehand. The valence-band top and the gap of 4.54 eV are HSE06's by our DFT code for the crystal's own cell, whose atoms were relaxed likewise, but on a k-mesh and with its symmetry kept. That widened the gap by 0.01 eV.", "At each structure's end our DFT code searched for a lower electronic state, with the net spin free. The atoms were held in that search, so it can miss a state that is lower only once they have moved. For the states that count it found none more than 0.03 eV lower.", "With r²SCAN, VASP also relaxed the states that are stable or nearly so in a larger supercell, of 128 atoms whose images lie 12.0 Å apart, and corrected them likewise. That changed their energies by +0.03 eV at +1 and +0.03 eV at 0. HSE06 wasn't run in that cell, and its energies at those charges are given the same changes. Any other charge takes the change of the nearest one that was repeated without a trapped carrier. Where its own electron is spread and not trapped, that state takes the change of the one without it.", "As the Fermi level rises through the gap, the defect's charge goes from +1 to 0. (+1/0) lies 3.57 eV above the valence-band top and 0.97 eV below the conduction-band bottom. No negative state was found to be stable in the gap (but no starting structure put a second electron into the first one's distortion).", "Counting from the valence-band top, the study from r²SCAN's energies, in HSE06's gap of 4.53 eV on r²SCAN's structure, has (+1/0) at 3.16 eV. That study's energy at a charge of 0 isn't plain r²SCAN's, whose self-interaction tends to spread a carrier. The trapped electron's energy is taken from its orbital, as calculated in the same structure without that carrier. Not all of that study's levels are settled.", "At a charge of +1, it has 4 N at 1.90 to 1.92 Å, where In had 4 N at 2.07 to 2.10 Å. At a charge of 0, with one unpaired electron and 83% of the atoms' spin on one Ti, it has 4 N at 1.97 to 2.05 Å, where In had 4 N at 2.07 to 2.10 Å.", "The defect's own relaxation in HSE06 gained 0.03 eV at +1, 0.01 eV at 0 and 0.01 eV at −1. With self-interaction taken out, the study in r²SCAN traps an electron 1.37 eV from the conduction-band bottom, at a charge of 0. Methods can differ by half an eV or more on such a carrier, even on one structure.", "At a charge of 0 the defect can capture a hole from the valence-band top, which frees 3.57 eV. The atoms then move, by 0.9 amu^½ Å in mass-weighted distance, and give 0.85 eV to phonons, so the emission peaks at 2.72 eV. Of that relaxation, 0.24 eV is the correction for the cell's size, mostly for the ions' polarisation beyond it. The motion and its forces are only those within the cell. By the forces that set off that motion, the phonons' mean energy is 89 meV, and so the Huang–Rhys factor is 9.5. That makes the band 0.65 eV wide at half its height in the cold, and 0.67 eV at 300 K. The two states' parabolas cross 2.2 eV up, which is the classical barrier to capture without light. Any error in HSE06's gap passes into these energies. Stiff modes rule the phonons' mean energy, so the Huang–Rhys factor is a lower bound. This isn't the light of a transition within Ti's own d or f shells, which wasn't calculated. This hybrid's light, as it's calculated here, wasn't checked against measurement.", "Where Ti has a partly filled d or f shell, its levels are less sure, since its starting structures and spins come from semilocal functionals, and a hybrid too can misplace such a shell.", "HSE06 often makes so wide a gap too narrow, by a few tenths of an eV or, in the widest, by over 2 eV, so levels may lie further from one edge or both than is given, and one just inside the true gap may be missed."], "on DD-RSH-CAM": ["Our DFT code then relaxed the perfect cell and four of the defect's structures in DD-RSH-CAM, on the same lattice. The perfect cell's atoms moved by up to 0.01 Å, which gained 0.01 eV, and the defect's structures were given the same moves beforehand. The valence-band top and the gap of 5.22 eV are DD-RSH-CAM's by our DFT code for the crystal's own cell, whose atoms were relaxed likewise, but on a k-mesh and with its symmetry kept. That widened the gap by 0.01 eV. DD-RSH-CAM's share of exact exchange falls from 100% at short range to 22% at long range, which is the inverse of the crystal's electronic permittivity, and is half way between at 0.3 Å.", "At each structure's end our DFT code searched for a lower electronic state, with the net spin free. The atoms were held in that search, so it can miss a state that is lower only once they have moved. For the states that count it found none more than 0.03 eV lower.", "With r²SCAN, VASP also relaxed the states that are stable or nearly so in a larger supercell, of 128 atoms whose images lie 12.0 Å apart, and corrected them likewise. That changed their energies by +0.03 eV at +1 and +0.03 eV at 0. DD-RSH-CAM wasn't run in that cell, and its energies at those charges are given the same changes. Any other charge takes the change of the nearest one that was repeated without a trapped carrier. Where its own electron is spread and not trapped, that state takes the change of the one without it.", "As the Fermi level rises through the gap, the defect's charge goes from +1 to 0. (+1/0) lies 3.89 eV above the valence-band top and 1.33 eV below the conduction-band bottom. No negative state was found to be stable in the gap (but no starting structure put a second electron into the first one's distortion).", "Counting from the valence-band top, the study from r²SCAN's energies, in HSE06's gap of 4.5 eV, has (+1/0) at 3.16 eV. That puts (+1/0) 1.37 eV below HSE06's conduction-band bottom. That study's energy at a charge of 0 isn't plain r²SCAN's, whose self-interaction tends to spread a carrier. The trapped electron's energy is taken from its orbital, as calculated in the same structure without that carrier. Not all of that study's levels are settled.", "At a charge of +1, it has 4 N at 1.90 to 1.92 Å, where In had 4 N at 2.07 to 2.11 Å. At a charge of 0, with one unpaired electron and 86% of the atoms' spin on one Ti, it has 4 N at 1.98 to 2.05 Å, where In had 4 N at 2.07 to 2.11 Å.", "The defect's own relaxation in DD-RSH-CAM gained 0.04 eV at +1, 0.01 eV at 0 and 0.04 eV at −1. With self-interaction taken out, the study in r²SCAN traps an electron 1.37 eV from the conduction-band bottom, at a charge of 0. Methods can differ by half an eV or more on such a carrier, even on one structure.", "At a charge of 0 the defect can capture a hole from the valence-band top, which frees 3.89 eV. The atoms then move, by 1.0 amu^½ Å in mass-weighted distance, and give 0.92 eV to phonons, so the emission peaks at 2.96 eV. Of that relaxation, 0.25 eV is the correction for the cell's size, mostly for the ions' polarisation beyond it. The motion and its forces are only those within the cell. By the forces that set off that motion, the phonons' mean energy is 89 meV, and so the Huang–Rhys factor is 10. That makes the band 0.68 eV wide at half its height in the cold, and 0.70 eV at 300 K. The two states' parabolas cross 2.4 eV up, which is the classical barrier to capture without light. Any error in DD-RSH-CAM's gap passes into these energies. Stiff modes rule the phonons' mean energy, so the Huang–Rhys factor is a lower bound. This isn't the light of a transition within Ti's own d or f shells, which wasn't calculated. This hybrid's light, as it's calculated here, wasn't checked against measurement.", "Where Ti has a partly filled d or f shell, its levels are less sure, since its starting structures and spins come from semilocal functionals, and a hybrid too can misplace such a shell."]}, "run_times": ["HSE06 single point, with a search for lower states, in our DFT code, 2 runs (64 atoms): 61 to 89 s each on 8 vCPUs (AMD EPYC).", "HSE06 relaxation, with a search for lower states, in our DFT code, 5 runs (64 atoms): 68 to 503 s each on 8 vCPUs (AMD EPYC, Intel Xeon).", "HSE06 band edges of the host in our DFT code (16 atoms): 20 s on 16 vCPUs (AMD EPYC).", "HSE06 relaxation of the host's own cell in our DFT code (16 atoms): 82 s on 8 vCPUs (Intel Xeon).", "HSE06 band edges of the host in our DFT code (16 atoms): 69 s on 8 vCPUs (Intel Xeon).", "DD-RSH-CAM single point, with a search for lower states, in our DFT code, 2 runs (64 atoms): 62 to 201 s each on 8 vCPUs (AMD EPYC).", "DD-RSH-CAM relaxation, with a search for lower states, in our DFT code, 5 runs (64 atoms): 85 to 1,746 s each on 8 vCPUs (AMD EPYC, Intel Xeon).", "DD-RSH-CAM band edges of the host in our DFT code (16 atoms): 29 s on 16 vCPUs (AMD EPYC).", "DD-RSH-CAM relaxation of the host's own cell in our DFT code (16 atoms): 123 s on 8 vCPUs (Intel Xeon).", "DD-RSH-CAM band edges of the host in our DFT code (16 atoms): 55 s on 8 vCPUs (Intel Xeon).", "HSE06 single point of a reference in our DFT code, 2 runs (1 to 2 atoms): 24 to 49 s each on 8 vCPUs (AMD EPYC, Intel Xeon).", "r²SCAN single point, with a search for lower states, in our DFT code, 3 runs (64 atoms): 17 to 58 s each on 8 vCPUs (AMD EPYC, Intel Xeon).", "r²SCAN single point of a reference in our DFT code, 2 runs (1 to 2 atoms): 5 to 10 s each on 8 vCPUs (AMD EPYC)."]}